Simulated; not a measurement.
{"formula": "Ba2In2Sn", "space_group": "C2/m", "property": "Mössbauer parameters", "of": {"nucleus": "119Sn"}, "method": {"name": "r²SCAN", "program": "dft", "known_error": "In our tests its isomer shifts missed 27 measured ones by 0.12 mm/s on average, and its splittings were typically a quarter off, and too large for tin(II)."}, "notes": ["The parameters are for atoms at rest. Velocities are for the γ ray of 23.87 keV. The splitting has the sign of eQVzz, for the excited level's tabulated quadrupole moment Q of −132 mb (Stone, IAEA, INDC(NDS)-0833, 2021).", "The isomer shift is against CaSnO₃ or SnO₂, from the density at the nucleus by a straight line that is fitted to the measured shifts of 27 sites. How well it ranks similar crystals hasn't been tested.", "Spin–orbit coupling is left out, which can move the gradients at and beside In and Sn. In our tests it moved some heavy elements' by next to nothing, and Bi's in Bi₂Se₃ by over half."], "structure": {"cell": {"a": 13.412, "b": 4.813, "c": 12.881, "beta": 114.37}, "sites": [["Ba", "4i", 0.1027, 0, 0.3952], ["Ba", "4i", 0.287, 0, 0.849], ["In", "4i", 0.0585, 0, 0.9322], ["In", "4i", 0.3834, 0, 0.3898], ["Sn", "4i", 0.4419, 0, 0.1907]], "relaxed_in": "r²SCAN", "starting_structure": "a calculated one from the Alexandria database"}, "values": {"sites": {"Sn": {"isomer_shift_mm_per_s": 1.94, "quadrupole_splitting_mm_per_s": 0.78, "Vzz_1e21_V_per_m2": -9.31, "asymmetry": 0.21, "Vzz_axis": "at 87° to its shortest bond (to In)"}}}, "ground_state": {"method": "r²SCAN", "program": "dft", "energy_above_hull_meV_per_atom": 89, "magnetic_order": "none"}, "notes_on_the_results": {"notes": ["By Löwdin's projections, Sn's valence shell holds 1.29 s and 2.91 p electrons, of which the p orbital along the axis of Vzz holds 1.10 electrons, and the two across it 0.90 each on average. These counts move charge from anions to cations, so they compare only between sites with like neighbours, and to about 0.03 electron. In our tests such counts followed large changes of a gradient, but not always those of about 10%. In a few test crystals an s electron was worth about +3.6 mm/s of shift, and a p electron −0.4."]}, "run_times": {"this_property": ["r²SCAN single point with electric field gradients, 2 runs (10 atoms): 22 s (540 k-points) and 62 s (1,080 k-points) on 16 vCPUs.", "r²SCAN single point (10 atoms, 240 k-points): 39 s on 16 vCPUs (Intel Xeon).", "Together these used 33 vCPU-minutes."]}}